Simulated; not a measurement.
{"property": "adsorption energy beyond DFT", "adsorbate": "H2S", "adsorbate_name": "hydrogen sulfide", "adsorbate_formula": "H2S", "surface": "bare Pt(111)", "series": ["Adsorption of the hydrides of Si, P, S and Cl on bare Pt(111), changing the element", "Adsorption of H2S on the close-packed faces of bare metals, changing the metal"], "definition": "The energy of the slab with one adsorbate, less those of the relaxed clean slab and the free adsorbate, so that a negative one means binding. It has no zero-point, thermal or spin–orbit term.", "slab": "The slab was cut from the bulk crystal, with 4 atomic layers. The lowest 2 are held at the bulk's places. Its cell has 64 Pt, and one adsorbate on one side, which is 0.94 per nm².", "structures": "A value beyond DFT is from single points on r²SCAN+rVV10's lattice and structures, and not at its own minimum. The structure with the adsorbate is the lowest found in which it stays whole, from poses that learned potentials proposed. Its S is bonded to 1 Pt of the surface.", "methods": {"RPA": "Exact exchange and the RPA's correlation on PBEsol's orbitals, with PAW, cutoffs of 570 eV for the orbitals and 200 eV for the response, and the DFT code's own corrections for that cutoff and for the mesh. It takes the whole slab, without spin, in a cell 22 Å high, with a shifted 2×2 mesh, and the free adsorbate in a box. The slab has Fermi–Dirac smearing of 0.1 eV.", "the functionals": "Plane-wave PAW DFT, with a dipole correction and Gaussian smearing of 0.2 eV, extrapolated to none. r²SCAN+rVV10 relaxed the slabs at a cutoff of 570 eV with a Γ-centred 3×3 mesh. rev-vdW-DF2, vdW-DF2 and RPBE each relaxed the lowest structure and its references again, with no search of its own (so a looser form may be lower in it) and with the slab scaled to its own lattice, at 510 eV (570 for vdW-DF2). The free adsorbate is in a box, at Γ with 0.01 eV of smearing. The DFT code's cutoffs are the middle of a smooth edge, and its single points have its search for lower electronic states. The slab's runs have no spin."}, "known_errors": {"beyond DFT": "Against 16 measured energies of NH₃ and small organic molecules on Cu, Ag, Au and Pt, RPA erred by 0.12 eV (18%) on average, and missed our marks for changes between like cases; r²SCAN+rVV10 erred by 0.22 eV (31%) in the same cases. In tests of convergence alone, a finer mesh or a higher response cutoff moved the RPA by 0.01 eV (1%) on average.", "the functionals": "Against 16 measured energies of NH₃ and small organic molecules on Cu, Ag, Au and Pt, r²SCAN+rVV10 failed our check. It missed them by 0.22 eV on average (31% of their mean), always binding too strongly, and changes between like cases by 0.22 eV (42%). The other methods' errors in the energies were 11% in rev-vdW-DF2, 34% in vdW-DF2 and 55% in RPBE (4 cases). Against the RPA on its own structures, on Cu, Ru, Mo and TiN, r²SCAN+rVV10 bound molecules more strongly by 0.42 eV on average (44%, in 38 cases), and atoms and radicals by 0.45 eV (12%, in 17). rev-vdW-DF2 did so by 21% and 13%. In 70 random cases, two searches that were at least as thorough as this one differed by over 0.05 eV in five (by up to 1.2 eV, or about 50%), and in a sixth only one of them found a minimum with the molecule whole. So a lower structure is missed in a few per cent or more. In 25 cases, 1.3 to 2 times the area moved the energy by 0.02 eV on average (1%), and 0.19 at most. On ten metallic faces two more held layers moved CO's and O's energies by 0.06 eV on average (2%), and by 0.13 at most."}, "notes": ["The energies here count from the unsheared slab, with the crystal's own stacking."], "adsorption_energy_eV": {"RPA": -0.96, "r²SCAN+rVV10": -1.22, "rev-vdW-DF2": -1.06, "vdW-DF2": -0.7, "RPBE": -0.5}, "agreement": "All the methods agree on the sign.", "structure": {"about": "In Å, from the slab's nearest atom, with z along the outward normal.", "cell_ang": [[11.102, 0.0, 0.0], [-5.551, 9.615, 0.0], [0.0, 0.0, 24.0]], "adsorbate": ["S -0.02 0.01 2.28", "H 0.31 -1.27 2.57", "H 1.23 0.45 2.57"], "nearest_atoms_of_the_slab": ["Pt 0.00 0.00 0.00", "Pt 1.40 -2.43 -0.13", "Pt 2.80 0.00 -0.13", "Pt 1.40 2.44 -0.13", "Pt -1.41 -2.43 -0.13", "Pt -2.81 0.00 -0.13", "Pt -1.41 2.44 -0.13", "Pt 4.16 2.41 -0.12", "Pt -0.01 -4.81 -0.12", "Pt 4.16 -2.40 -0.12"]}, "run_times": ["the RPA on PBEsol's orbitals, in the DFT code, 3 runs (3 to 67 atoms): 19 to 183 s each on one H200."]}